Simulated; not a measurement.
{"formula": "Y3GaO", "space_group": "Cmcm", "property": "surface energy and work function", "of": {"face": "(1 3 0)", "termination": "Ga, with Y at 0.22 Å beneath it as cut"}, "method": {"name": "r²SCAN on a slab", "program": "dft", "known_error": "In our r²SCAN tests on four faces of Fe and Ni, work functions were 0.25 to 1.0 eV too low, and Fe's mean surface energy matched measurement; other magnets' are untested."}, "notes": ["The slab was started in the crystal's magnetic order, and no other was tried at the face.", "The surface stress is rough: in our test on one face of a metal, it went from 0.8 to 1.9 N/m with the mesh and the thickness.", "The cut breaks 23.3 Y–Y (3.28 to 3.67 Å), 7.8 Y–Ga (3.00 to 3.04 Å) and 5.2 Y–O (2.46 Å) bonds per nm², for the two new faces together.", "The slab is bare and stoichiometric. A learned potential (PET-OMat) chose its cut and starting positions, from which r²SCAN relaxed it. A reconstruction may have been missed, and no other thickness was tried."], "caution": "The crystal's structure or ground state is in some doubt; see the notes after the results.", "structure": {"cell": {"a": 3.669, "b": 12.217, "c": 9.404}, "sites": [["Y", "4c", 0, 0.0533, 0.25], ["Y", "8f", 0, 0.3714, 0.0498], ["Ga", "4c", 0, 0.7472, 0.25], ["O", "4a", 0, 0, 0]], "relaxed_in": "r²SCAN", "starting_structure": "a calculated one from the Alexandria database", "slab": {"atoms": 80, "thickness_A": 10.9, "surface_cell": {"a": 9.4, "b": 16.44, "gamma": 90.0}}}, "values": {"surface_energy_J_per_m2": 1.09, "work_function_eV": 3.22, "tensile_surface_stress_averaged_over_directions_N_per_m": 1.3, "outer_atoms_move_out_from_slab_middle_A": {"Ga": -0.14}}, "ground_state": {"method": "r²SCAN", "program": "dft", "energy_above_hull_meV_per_atom": 36, "magnetic_order": "antiferromagnetic"}, "notes_on_the_results": {"notes": ["The remaining notes are on the crystal's structure and ground state.", "Only some starts reach its moments, and DFT often gives such a metal moments that the real one lacks, so this one's may not be real."]}, "run_times": {"this_property": ["The learned potential PET-OMat, first guess at the structure, which DFT may not use (20 atoms): 9 s on 4 vCPUs (AMD EPYC).", "The learned potential PET-OMat, screening and relaxations of candidate slabs, 4 runs: from 44 s (at most 96 atoms, 1 face) to 2.3 min (at most 96 atoms, 12 faces) on 16 vCPUs (Intel Xeon), summing to 4.9 min.", "r²SCAN relaxation in a fixed cell, 4 runs (spin-polarised, cell with vacuum): from 2.0 min (40 atoms, 20 k-points, 5 steps) to 11 min (80 atoms, 15 k-points, 6 steps) on 16 vCPUs, summing to 21 min.", "r²SCAN single point, 8 runs (spin-polarised): from 63 s (20 atoms, 525 k-points) to 15 min (80 atoms, 40 k-points, cell with vacuum) on 16 vCPUs, summing to 32 min.", "Together these used 15 vCPU-hours.", "These runs were for 4 cuts of its faces together."]}}